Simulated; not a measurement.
{"formula": "LaMgAuTe3", "space_group": "P2_1/m", "property": "effective masses", "method": {"name": "r²SCAN+rVV10 without spin–orbit coupling or phonons, as the bare bands' conductivity masses, averaged over each edge's carriers at 300 K", "program": "The DFT code and BoltzTraP2 26.3.1"}, "notes": ["A carrier's mass is the harmonic mean over directions.", "The distance to the next band is the least at one k-point, among the states within 0.1 eV of the edge.", "Spin–orbit coupling on its heavy atoms can change the masses markedly.", "Coordinates of k are in the reciprocal axes of the conventional cell.", "The remaining notes are on the crystal's structure and ground state.", "The ground state's two gaps alone don't show whether spin–orbit coupling has inverted the bands.", "Without spin–orbit coupling, a narrow gap in r²SCAN+rVV10 of a compound of Sb, Te, Hg or Tl can be too wide as well as too narrow."], "caution": "Some of these results are doubtful; see the notes after them.", "values": {"electron_mass_mₑ": 0.25, "electron_masses_by_direction_mₑ": {"at 2° from a": 0.16, "along b": 0.19, "at 2° from the normal to the ab plane": 4.1}, "electron_density_of_states_mass_mₑ": 0.54, "effective_density_of_conduction_states_at_300_K_per_cm3": 9.8e+18, "conduction_bottom_at": "near k = (0, 0, 0.33)", "distance_to_the_next_conduction_band_eV": 0.66, "hole_mass_mₑ": 0.32, "hole_masses_by_direction_mₑ": {"along b": 0.13, "at 3° from a": 0.91, "at 3° from the normal to the ab plane": 2.3}, "hole_density_of_states_mass_mₑ": 0.56, "effective_density_of_valence_states_at_300_K_per_cm3": 1.1e+19, "valence_top_at": "Γ", "distance_to_the_next_valence_band_eV": 0.26}, "structure": {"cell": {"a": 8.29, "b": 4.287, "c": 9.812, "beta": 100.94}, "sites": [["La", "2e", 0.1874, 0.25, 0.267], ["Mg", "2e", 0.6606, 0.25, 0.1538], ["Au", "2e", 0.0791, 0.25, 0.5793], ["Te", "2e", 0.0931, 0.25, 0.8637], ["Te", "2e", 0.5826, 0.25, 0.8524], ["Te", "2e", 0.714, 0.25, 0.4707]], "relaxed_in": "r²SCAN+rVV10", "starting_structure": "a calculated one from the Alexandria database"}, "ground_state": {"method": "r²SCAN+rVV10", "program": "dft", "energy_above_hull_meV_per_atom": 67, "magnetic_order": "none"}, "notes_on_the_results": {"notes": ["Spin–orbit coupling may invert these bands, which would make these masses false.", "The gap of these bands, 0.20 eV, is well under HSE06's with spin–orbit coupling, 0.36, so a light band's mass is probably too light."], "on_the_method": {"known_error": "These bands' gap is far from HSE06's, which our tests don't cover, and a light band's mass can then be off by a factor of two or more."}}, "run_times": {"this_property": ["r²SCAN+rVV10 single point with band energies, 6 runs (12 atoms, 72 k-points): from 12 s (bands at 48 k-points) to 24 s (bands at 320 k-points) on 16 vCPUs (AMD EPYC), summing to 2.0 min.", "r²SCAN+rVV10 single point with band energies (12 atoms, 72 k-points, bands at 1 k-point): 20 s on 4 vCPUs (AMD EPYC).", "BoltzTraP2, band interpolation and Boltzmann transport (12 atoms, 3 bands, 639 irreducible k-points): 14 s on 4 vCPUs (AMD EPYC).", "Together these used 34 vCPU-minutes."]}}